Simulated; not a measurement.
{"formula": "ScTiGa2", "space_group": "P4/mmm", "property": "Bader charges", "method": {"name": "r²SCAN, with Bader's analysis of the density", "program": "our DFT code", "known_error": "In our tests on over 100 crystals, our DFT code's and VASP's mean charges of an element differed by 0.01 e in the median, and by about 0.3 e at most, in perchlorates, where our DFT code's match a calculation with all the electrons."}, "notes": ["A Bader charge is not an oxidation state: in a salt it's usually smaller, and in an alloy it also counts how the atoms share the space.", "Our own script averages the atoms' charges, and gives any maximum of the density on a bond between two like atoms of a non-metal or metalloid to those atoms.", "Electrons between the atoms, as in an electride, count as an atom's unless the density has a maximum there.", "The remaining notes are on the crystal's structure and ground state.", "r²SCAN can give a metal moments that are too large, or that the real one lacks, and can choose the wrong order."], "caution": "The crystal's structure or ground state is in some doubt; see the notes after the results.", "values": {"mean_charges_e": {"Sc": 1.25, "Ti": 0.99, "Ga": -1.12}, "mean_basin_volumes_Å3": {"Sc": 12.1, "Ti": 12.3, "Ga": 21.6}}, "structure": {"cell": {"a": 2.909, "c": 7.977}, "sites": [["Sc", "1a", 0, 0, 0], ["Ti", "1b", 0, 0, 0.5], ["Ga", "2h", 0.5, 0.5, 0.2618]], "relaxed_in": "r²SCAN", "starting_structure": "a calculated one from the Alexandria database"}, "ground_state": {"method": "r²SCAN", "program": "our DFT code", "energy_above_hull_meV_per_atom": 55, "magnetic_order": "antiferromagnetic", "kind_of_order_is_decided_in_this_method": false}, "notes_on_the_results": {"notes": ["The remaining notes are on the crystal's structure and ground state.", "The magnetic order is undecided, since the lowest states are too close to rank with confidence."]}, "run_times": {"this_property": ["Our DFT code, r²SCAN single point with Bader charges (8 atoms, 1,536 k-points, spin-polarised): 27 s on 16 vCPUs (Intel Xeon)."]}}